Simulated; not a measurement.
{"formula": "Y3MnAu5", "space_group": "R-3", "property": "electric field gradients and quadrupole couplings", "method": {"name": "r²SCAN", "program": "dft", "known_error": "These runs use the DFT code's usual PAW data, as the ground state did."}, "notes": ["The gradients are for atoms at rest. Vzz is the tensor's principal value of largest size. A coupling is the size of eQVzz/h, for the isotope's tabulated quadrupole moment Q (Stone, IAEA, INDC(NDS)-0833, 2021). A site's number counts its element's sites in the structure's order.", "Spin–orbit coupling is left out, which can move the gradients at and beside Au. In our tests it moved some heavy elements' by next to nothing, and Bi's in Bi₂Se₃ by over half.", "The gradients are those of the magnetic state, whose order, uneven filling of the orbitals or slight distortion can give a site a gradient or an asymmetry that the structure's symmetry forbids. Where it makes a site's atoms differ, the largest is given. An NQR line leaves out the hyperfine field of that order, which would split it.", "The remaining notes are on the crystal's structure and ground state.", "r²SCAN can give a metal moments that are too large, or that the real one lacks, and can choose the wrong order."], "caution": "Some of these results are doubtful; see the notes after them.", "values": {"sites": {"Y": {"Vzz_1e21_V_per_m2": -1.43, "asymmetry": 0.79}, "Mn": {"Vzz_1e21_V_per_m2": -1.4, "asymmetry": 0.0, "isotope": "55Mn", "quadrupole_coupling_size_MHz": 11.2, "highest_NQR_line_MHz": 3.35}, "Au1": {"Vzz_1e21_V_per_m2": 9.43, "asymmetry": 0.0, "Vzz_axis": "along c", "isotope": "197Au", "quadrupole_coupling_size_MHz": 125, "highest_NQR_line_MHz": 62.4}, "Au2": {"Vzz_1e21_V_per_m2": -5.37, "asymmetry": 0.0, "Vzz_axis": "along c (towards a neighbouring Mn)", "isotope": "197Au", "quadrupole_coupling_size_MHz": 71.0, "highest_NQR_line_MHz": 35.5}, "Au3": {"Vzz_1e21_V_per_m2": 11.8, "asymmetry": 0.0, "Vzz_axis": "along c (towards a neighbouring Mn)", "isotope": "197Au", "quadrupole_coupling_size_MHz": 156, "highest_NQR_line_MHz": 78.0}, "Au4": {"Vzz_1e21_V_per_m2": 20.4, "asymmetry": 0.43, "Vzz_axis": "at 78° to its shortest bond (to Mn)", "isotope": "197Au", "quadrupole_coupling_size_MHz": 270, "highest_NQR_line_MHz": 139}}}, "structure": {"cell": {"a": 8.513, "c": 18.156}, "sites": [["Y", "18f", 0.0104, 0.289, 0.0987], ["Mn", "6c", 0, 0, 0.3462], ["Au", "3a", 0, 0, 0], ["Au", "3b", 0, 0, 0.5], ["Au", "6c", 0, 0, 0.1992], ["Au", "18f", 0.004, 0.3863, 0.9367]], "relaxed_in": "r²SCAN", "starting_structure": "a measured one from the Crystallography Open Database"}, "ground_state": {"method": "r²SCAN", "program": "dft", "energy_above_hull_meV_per_atom": 16, "magnetic_order": "antiferromagnetic", "kind_of_order_is_decided_in_this_method": false}, "notes_on_the_results": {"notes": ["By Löwdin's projections in the DFT code, Au1's d orbitals hold 9.62 electrons, and dxy + dx²−y² − (dxz + dyz)/2 − dz² is 0.00, with z along the axis of Vzz; Au3's d orbitals hold 9.62 electrons, and dxy + dx²−y² − (dxz + dyz)/2 − dz² is 0.00, with z along the axis of Vzz; Au4's d orbitals hold 9.63 electrons, and dxy + dx²−y² − (dxz + dyz)/2 − dz² is +0.01, with z along the axis of Vzz. These counts move charge from anions to cations, so they compare only between sites with like neighbours, and to about 0.03 electron. A positive imbalance makes Vzz more positive, but uneven p orbitals, which aren't counted, often outweigh it.", "The gradient at Au1, Au2, Au3 and Au4 is less sure than the known error says. Those of linear gold(I) were 11 to 38% too small, and those of square-planar gold(III) up to 1.9 mm/s off, most of all where the measured one is near zero.", "At Y and Mn, a coarser mesh of k-points may change the gradient by up to a quarter, or by 0.04 × 10²¹ V/m² where it is small.", "The remaining notes are on the crystal's structure and ground state.", "The magnetic order is undecided, since the lowest states are too close to rank with confidence."]}, "run_times": {"this_property": ["r²SCAN single point with electric field gradients (36 atoms, 196 k-points, spin-polarised): 5.8 min on 16 vCPUs (Intel Xeon).", "r²SCAN single point with electric field gradients on a coarser k-mesh as a check (36 atoms, 81 k-points, spin-polarised): 1.9 min on 16 vCPUs (Intel Xeon).", "r²SCAN single point (36 atoms, 200 k-points, spin-polarised): 5.0 min on 16 vCPUs (AMD EPYC).", "Together these used 3.4 vCPU-hours."]}}